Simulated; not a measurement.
{"series": "Wurtzites with 16 Mg on cation sites, in a cell of 48 formula units, stress-free", "what_changes": "the host", "about": "These values are gathered from the members' own records, and the series may have further members that aren't given here. A pair of members is compared in the methods that have both. The methods disagree on it if two put it in opposite orders, each by more than any stated margin, and it's otherwise too close to tell if one is within that margin. Signs are counted likewise. A percentage is null where the mean size is within the margin. Agreement between methods doesn't show that they're right.", "quantities": [{"quantity": "the rock salt phase's energy over the wurtzite phase's, in meV per formula unit", "methods_and_checks": ["DFT, from structures that the learned potential PET-MAD proposed. Each semilocal functional has its own relaxations, and any other method is a single point on those of r²SCAN+rVV10. Rock salt's cations are always quasi-random. The nearest checks against measurements follow, for r²SCAN+rVV10. The dopant's share past which rock salt is lower than wurtzite, against where it first appears in films: 33% off on 4 values (mark 25%). This missed our marks. It's 49% against 35 to 40% in AlScN, 37% against 58% in ZnMgO, and 19% against 30% in AlCrN."], "members": [{"member": "ZnO", "r²SCAN+rVV10": 15.5, "r²SCAN": 65.0, "PBEsol": 72.9, "LDA": 50.8, "HSE06": 116.6}, {"member": "BeO", "note": "No value, as the wurtzite phase had 1 of its 24 columns turn over."}, {"member": "ZnS", "r²SCAN+rVV10": 333.0, "r²SCAN": 392.7, "PBEsol": 310.9, "LDA": 308.7, "HSE06": 408.5}], "agreement": {"margin": 2.0, "all methods": {"on_each_member's_sign": {"agree": 2, "disagree": 0}, "on_each_pair's_order": {"agree": 1, "disagree": 0}}, "r²SCAN against r²SCAN+rVV10": {"on_each_member's_sign": {"agree": 2, "disagree": 0}, "on_each_pair's_order": {"agree": 1, "disagree": 0}, "mean_difference": 54.6, "mean_absolute_difference_as_percent_of_the_mean_size": 31.3, "mean_absolute_difference_in_changes_between_members_as_percent_of_their_mean_size": 3.2}, "PBEsol against r²SCAN+rVV10": {"on_each_member's_sign": {"agree": 2, "disagree": 0}, "on_each_pair's_order": {"agree": 1, "disagree": 0}, "mean_difference": 17.6, "mean_absolute_difference_as_percent_of_the_mean_size": 22.8, "mean_absolute_difference_in_changes_between_members_as_percent_of_their_mean_size": 25.0}, "LDA against r²SCAN+rVV10": {"on_each_member's_sign": {"agree": 2, "disagree": 0}, "on_each_pair's_order": {"agree": 1, "disagree": 0}, "mean_difference": 5.5, "mean_absolute_difference_as_percent_of_the_mean_size": 17.1, "mean_absolute_difference_in_changes_between_members_as_percent_of_their_mean_size": 18.8}, "HSE06 against r²SCAN+rVV10": {"on_each_member's_sign": {"agree": 2, "disagree": 0}, "on_each_pair's_order": {"agree": 1, "disagree": 0}, "mean_difference": 88.3, "mean_absolute_difference_as_percent_of_the_mean_size": 50.7, "mean_absolute_difference_in_changes_between_members_as_percent_of_their_mean_size": 8.1}}}, {"quantity": "the wurtzite phase's gap, in eV", "methods_and_checks": ["DFT, from structures that the learned potential PET-MAD proposed. Each semilocal functional has its own relaxations, and any other method is a single point on those of r²SCAN+rVV10. The gap counts a defect's level. The nearest checks against measurements follow. The HSE06 gap, against AlScN, AlBN, AlYN and ZnMgO films: 12% off on 13 values (mark 10%); the changes are 39% off; 7 of 8 go the right way. This missed our marks."], "members": [{"member": "ZnO", "r²SCAN+rVV10": 2.03, "r²SCAN": 2.07, "PBEsol": 1.48, "LDA": 1.59, "HSE06": 3.34}, {"member": "BeO", "note": "No value, as the wurtzite phase had 1 of its 24 columns turn over."}, {"member": "ZnS", "r²SCAN+rVV10": 3.14, "r²SCAN": 3.15, "PBEsol": 2.48, "LDA": 2.51, "HSE06": 3.8}], "agreement": {"margin": 0.03, "all methods": {"on_each_member's_sign": {"agree": 2, "disagree": 0}, "on_each_pair's_order": {"agree": 1, "disagree": 0}}, "r²SCAN against r²SCAN+rVV10": {"on_each_member's_sign": {"agree": 2, "disagree": 0}, "on_each_pair's_order": {"agree": 1, "disagree": 0}, "mean_difference": 0.025, "mean_absolute_difference_as_percent_of_the_mean_size": 1.0, "mean_absolute_difference_in_changes_between_members_as_percent_of_their_mean_size": 2.7}, "PBEsol against r²SCAN+rVV10": {"on_each_member's_sign": {"agree": 2, "disagree": 0}, "on_each_pair's_order": {"agree": 1, "disagree": 0}, "mean_difference": -0.605, "mean_absolute_difference_as_percent_of_the_mean_size": 23.4, "mean_absolute_difference_in_changes_between_members_as_percent_of_their_mean_size": 9.9}, "LDA against r²SCAN+rVV10": {"on_each_member's_sign": {"agree": 2, "disagree": 0}, "on_each_pair's_order": {"agree": 1, "disagree": 0}, "mean_difference": -0.535, "mean_absolute_difference_as_percent_of_the_mean_size": 20.7, "mean_absolute_difference_in_changes_between_members_as_percent_of_their_mean_size": 17.1}, "HSE06 against r²SCAN+rVV10": {"on_each_member's_sign": {"agree": 2, "disagree": 0}, "on_each_pair's_order": {"agree": 1, "disagree": 0}, "mean_difference": 0.985, "mean_absolute_difference_as_percent_of_the_mean_size": 38.1, "mean_absolute_difference_in_changes_between_members_as_percent_of_their_mean_size": 58.6}}}, {"quantity": "the barrier to uniform reversal by the layered hexagonal structure, in meV per formula unit", "methods_and_checks": ["DFT, from structures that the learned potential PET-MAD proposed. Each semilocal functional has its own relaxations, and any other method is a single point on those of r²SCAN+rVV10. A barrier is its top over the starting state, so it leaves out the larger climb from any lower structure on the way. Barriers have no measured values. The nearest checks against measurements follow, for r²SCAN+rVV10. The steepest slope of a uniform reversal's energy against its polarisation, in stress-free cells, against alloy films' coercive fields: 4.0 times as large on 9 values (mark 50%). This missed our marks. In clamped AlScN it's 6 times. Films switch by nuclei and moving walls. That slope's relative changes, against those of coercive fields: the changes are 39% off; 12 of 14 go the right way. This met our marks."], "members": [{"member": "ZnO", "r²SCAN+rVV10": 51.2, "r²SCAN": 59.8, "PBEsol": 59.3, "LDA": 56.4, "HSE06": 70.0}, {"member": "BeO", "note": "No value, as the wurtzite phase had 1 of its 24 columns turn over."}, {"member": "ZnS", "r²SCAN+rVV10": 253.4, "r²SCAN": 259.8, "PBEsol": 235.3, "LDA": 247.6, "HSE06": 251.0}], "agreement": {"margin": 2.0, "all methods": {"on_each_member's_sign": {"agree": 2, "disagree": 0}, "on_each_pair's_order": {"agree": 1, "disagree": 0}}, "r²SCAN against r²SCAN+rVV10": {"on_each_member's_sign": {"agree": 2, "disagree": 0}, "on_each_pair's_order": {"agree": 1, "disagree": 0}, "mean_difference": 7.5, "mean_absolute_difference_as_percent_of_the_mean_size": 4.9, "mean_absolute_difference_in_changes_between_members_as_percent_of_their_mean_size": 1.1}, "PBEsol against r²SCAN+rVV10": {"on_each_member's_sign": {"agree": 2, "disagree": 0}, "on_each_pair's_order": {"agree": 1, "disagree": 0}, "mean_difference": -5.0, "mean_absolute_difference_as_percent_of_the_mean_size": 8.6, "mean_absolute_difference_in_changes_between_members_as_percent_of_their_mean_size": 13.0}, "LDA against r²SCAN+rVV10": {"on_each_member's_sign": {"agree": 2, "disagree": 0}, "on_each_pair's_order": {"agree": 1, "disagree": 0}, "mean_difference": -0.3, "mean_absolute_difference_as_percent_of_the_mean_size": 3.6, "mean_absolute_difference_in_changes_between_members_as_percent_of_their_mean_size": 5.4}, "HSE06 against r²SCAN+rVV10": {"on_each_member's_sign": {"agree": 2, "disagree": 0}, "on_each_pair's_order": {"agree": 1, "disagree": 0}, "mean_difference": 8.2, "mean_absolute_difference_as_percent_of_the_mean_size": 7.0, "mean_absolute_difference_in_changes_between_members_as_percent_of_their_mean_size": 10.5}}}, {"quantity": "the barrier on the lowest free path found, in meV per formula unit", "methods_and_checks": ["DFT, from structures that the learned potential PET-MAD proposed. Each semilocal functional has its own relaxations, and any other method is a single point on those of r²SCAN+rVV10. A barrier is its top over the starting state, so it leaves out the larger climb from any lower structure on the way. On a free path the rows of atoms needn't reverse in step, so its barrier depends on the cell's size. The main method is r²SCAN+rVV10. The other methods have only the saddle that is highest in the main one. Barriers have no measured values. The nearest checks against measurements follow, for r²SCAN+rVV10. The steepest slope of a uniform reversal's energy against its polarisation, in stress-free cells, against alloy films' coercive fields: 4.0 times as large on 9 values (mark 50%). This missed our marks. In clamped AlScN it's 6 times. Films switch by nuclei and moving walls. That slope's relative changes, against those of coercive fields: the changes are 39% off; 12 of 14 go the right way. This met our marks."], "members": [{"member": "ZnO", "note": "Its rows are in step at its top.", "r²SCAN+rVV10": 51.1, "r²SCAN": 59.8, "PBEsol": 59.3, "LDA": 56.3, "HSE06": 70.0}, {"member": "BeO", "note": "No value, as the wurtzite phase had 1 of its 24 columns turn over."}, {"member": "ZnS", "r²SCAN+rVV10": 73.8, "r²SCAN": 68.1, "PBEsol": 67.5, "LDA": 74.7, "HSE06": 62.9}], "agreement": {"margin": 2.0, "all methods": {"on_each_member's_sign": {"agree": 2, "disagree": 0}, "on_each_pair's_order": {"agree": 0, "disagree": 1}}, "r²SCAN against r²SCAN+rVV10": {"on_each_member's_sign": {"agree": 2, "disagree": 0}, "on_each_pair's_order": {"agree": 1, "disagree": 0}, "mean_difference": 1.5, "mean_absolute_difference_as_percent_of_the_mean_size": 11.5, "mean_absolute_difference_in_changes_between_members_as_percent_of_their_mean_size": 63.4}, "PBEsol against r²SCAN+rVV10": {"on_each_member's_sign": {"agree": 2, "disagree": 0}, "on_each_pair's_order": {"agree": 1, "disagree": 0}, "mean_difference": 0.95, "mean_absolute_difference_as_percent_of_the_mean_size": 11.6, "mean_absolute_difference_in_changes_between_members_as_percent_of_their_mean_size": 63.9}, "LDA against r²SCAN+rVV10": {"on_each_member's_sign": {"agree": 2, "disagree": 0}, "on_each_pair's_order": {"agree": 1, "disagree": 0}, "mean_difference": 3.05, "mean_absolute_difference_as_percent_of_the_mean_size": 4.9, "mean_absolute_difference_in_changes_between_members_as_percent_of_their_mean_size": 18.9}, "HSE06 against r²SCAN+rVV10": {"on_each_member's_sign": {"agree": 2, "disagree": 0}, "on_each_pair's_order": {"agree": 0, "disagree": 1}, "mean_difference": 4.0, "mean_absolute_difference_as_percent_of_the_mean_size": 23.9, "mean_absolute_difference_in_changes_between_members_as_percent_of_their_mean_size": 131.3}}}, {"quantity": "the polarisation that reverses by the layered hexagonal structure, in μC/cm²", "methods_and_checks": ["DFT, from structures that the learned potential PET-MAD proposed. Each semilocal functional has its own relaxations, and any other method is a single point on those of r²SCAN+rVV10. The nearest checks against measurements follow, for r²SCAN+rVV10. The polarisation, against the remanent one of AlScN, AlBN, AlYN, AlGdN, GaScN and ZnMgO films: 7% off on 15 values (mark 10%); the changes are 37% off; 6 of 6 go the right way. This met our marks."], "members": [{"member": "ZnO", "r²SCAN+rVV10": 82.5, "r²SCAN": 82.2, "PBEsol": 82.6, "LDA": 84.9}, {"member": "BeO", "note": "No value, as the wurtzite phase had 1 of its 24 columns turn over."}, {"member": "ZnS", "r²SCAN+rVV10": 61.1, "r²SCAN": 60.6, "PBEsol": 61.2, "LDA": 62.7}], "agreement": {"margin": 0.3, "all methods": {"on_each_member's_sign": {"agree": 2, "disagree": 0}, "on_each_pair's_order": {"agree": 1, "disagree": 0}}, "r²SCAN against r²SCAN+rVV10": {"on_each_member's_sign": {"agree": 2, "disagree": 0}, "on_each_pair's_order": {"agree": 1, "disagree": 0}, "mean_difference": -0.4, "mean_absolute_difference_as_percent_of_the_mean_size": 0.6, "mean_absolute_difference_in_changes_between_members_as_percent_of_their_mean_size": 0.9}, "PBEsol against r²SCAN+rVV10": {"on_each_member's_sign": {"agree": 2, "disagree": 0}, "on_each_pair's_order": {"agree": 1, "disagree": 0}, "mean_difference": 0.1, "mean_absolute_difference_as_percent_of_the_mean_size": 0.1, "mean_absolute_difference_in_changes_between_members_as_percent_of_their_mean_size": 0.0}, "LDA against r²SCAN+rVV10": {"on_each_member's_sign": {"agree": 2, "disagree": 0}, "on_each_pair's_order": {"agree": 1, "disagree": 0}, "mean_difference": 2.0, "mean_absolute_difference_as_percent_of_the_mean_size": 2.8, "mean_absolute_difference_in_changes_between_members_as_percent_of_their_mean_size": 3.7}}}]}